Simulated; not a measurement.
{"formula": "LaCoGe3", "space_group": "I4mm", "property": "sound speeds, the Debye temperature, and rough estimates of the thermal conductivity", "method": {"name": "Christoffel's equation for sound, starting from the crystal as relaxed in r²SCAN", "program": "VASP 6.6.1", "run_in": "r²SCAN", "by_quantity": ["Debye temperature, longitudinal speed of sound, transverse speed of sound: r²SCAN, from the elastic constants"], "in_general": "The elastic constants, from strained cells in the ground state's own method, give the speeds and the Debye temperature. Cahill's model gives the conductivity of a glass, and Slack's formula a rough one for the crystal, with no scattering calculated and the anharmonicity guessed from Poisson's ratio. In our test on 51 measured crystals, with r²SCAN's elastic constants, Slack's was typically off by a factor of 2.6, either way. The ground state's own program gives the stresses. Our own scripts fit the elastic constants to them, and apply the published formulas."}, "values": {"longitudinal_sound_speed_of_a_polycrystal_in_km/s": 4.92, "shear_sound_speed_of_a_polycrystal_in_km/s": 2.82, "Debye_mean_of_the_sound_speeds_in_km/s": 3.13, "highest_sound_speed_in_any_direction_in_km/s": 5.01, "lowest_sound_speed_in_any_direction_in_km/s": 2.7, "acoustic_impedance_of_a_polycrystal_in_MRayl": 36.6, "Debye_temperature_from_the_elastic_constants_in_K": 352, "least_lattice_thermal_conductivity_at_300_K_by_Cahill's_model_in_W/(m_K)": 0.77, "lattice_thermal_conductivity_at_300_K_by_Slack's_formula_in_W/(m_K)": null}, "structure": {"cell": {"a": 4.342, "c": 9.85}, "sites": [["La", "2a", 0, 0, 0], ["Co", "2a", 0, 0, 0.3337], ["Ge", "2a", 0, 0, 0.5667], ["Ge", "4b", 0, 0.5, 0.2414]], "relaxed_in": "r²SCAN", "starting_structure": "a measured one from the Crystallography Open Database"}, "notes_on_the_results": {"notes": ["Sound, from the elastic constants by VASP's r²SCAN: in a polycrystal 4.92 km/s lengthwise and 2.82 in shear, from a bulk modulus of 101 GPa, a shear modulus of 59.1 GPa and a density of 7.43 g/cm³. Its acoustic impedance is 36.6 MRayl.", "The three waves' speeds in km/s are 5.01, 2.94 and 2.70 along a; 4.92, 2.70 and 2.70 along c. Over all directions they range from 2.70 to 5.01.", "Debye temperature: 352 K, from a mean speed of 3.13 km/s, which is over the single crystal's directions and weights the slowest waves most.", "Cahill's model gives 0.77 W/(m K) at 300 K for the conductivity that its lattice would have as a glass, which is roughly the least that it could have.", "In r²SCAN it is a metal, whose electrons carry and scatter heat, so Slack's estimate is left out."]}, "run_times": {"this_calculation": ["The learned potential PET-OMat, finite-difference Hessian to precondition DFT's relaxation, 4 runs (5 atoms): 9 to 10 s each on 4 vCPUs (AMD EPYC), summing to 39 s.", "VASP, r²SCAN relaxation in a fixed cell for the elastic constants, 4 runs (5 atoms, 16×16×16 k-mesh): from 20 min (3 steps) to 2.2 h (4 steps) on 32 vCPUs, summing to 4.0 h.", "Together these used 128 vCPU-hours."]}}